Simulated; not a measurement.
{"series": "Core levels after adsorption of the β-diketones on bare RuAl(110)", "what_changes": "the end groups", "about": "These values are gathered from the members' own records, and the series may have further members that aren't given here. A pair of members is compared in the methods that have both. The methods disagree on it if two put it in opposite orders, each by more than any stated margin, and it's otherwise too close to tell if one is within that margin. Signs are counted likewise. A percentage is null where the mean size is within the margin. Agreement between methods doesn't show that they're right.", "quantities": [{"quantity": "O 1s binding energy from the Fermi level, in eV", "methods_and_checks": ["Plane-wave PAW DFT in VASP 6.6.1, as the difference of total energies with and without a core hole, corrected on a surface for the hole's periodic images. Each functional takes the same structure, which r²SCAN+rVV10 in our DFT code relaxed, mostly from a learned potential's proposal. Each element's binding energies are tied to one measured line, so the functionals' agreement on their size shows little, and it's their changes between members that test them. The runs have a frozen core, and on our test molecules r²SCAN's 2p shifts of Al, Si, P and S were on average 6 to 7% larger than all-electron PySCF's, by up to 0.6 eV, and some metals' were off by as large a share or more. A small shift whose initial- and final-state parts nearly cancel can be off by a larger one. A member with unlike atoms of an element gives the sort that its note names. Unless the quantity names an element, that atom can be of another element from one member to the next, as the one that binds comes first. Outside metals each face has its own zero, its vacuum level, so a change of binding energy between faces includes that of their potentials, and spectra wouldn't show it as it stands. Members can differ in their site and coverage, and their own records have the known errors."], "members": [{"member": "Hacac", "note": "1s of O in Hacac, bonded to C, and to Al of the surface; its sort is unchecked against measurements", "r²SCAN": 530.94, "RPBE": 530.92, "PBEsol": 531.09}, {"member": "Hhfac", "note": "1s of O in Hhfac, bonded to C, and to Al and Ru of the surface; its sort is unchecked against measurements", "r²SCAN": 531.52, "RPBE": 531.51, "PBEsol": 531.68}], "agreement": {"margin": 0.1, "all methods": {"on_each_member's_sign": {"agree": 2, "disagree": 0}, "on_each_pair's_order": {"agree": 1, "disagree": 0}}, "RPBE against r²SCAN": {"on_each_member's_sign": {"agree": 2, "disagree": 0}, "on_each_pair's_order": {"agree": 1, "disagree": 0}, "mean_difference": -0.015, "mean_absolute_difference_as_percent_of_the_mean_size": 0.0, "mean_absolute_difference_in_changes_between_members_as_percent_of_their_mean_size": 1.7}, "PBEsol against r²SCAN": {"on_each_member's_sign": {"agree": 2, "disagree": 0}, "on_each_pair's_order": {"agree": 1, "disagree": 0}, "mean_difference": 0.155, "mean_absolute_difference_as_percent_of_the_mean_size": 0.0, "mean_absolute_difference_in_changes_between_members_as_percent_of_their_mean_size": 1.7}}}, {"quantity": "shift of the named atom's line from the free molecule's, in eV", "methods_and_checks": ["Plane-wave PAW DFT in VASP 6.6.1, as the difference of total energies with and without a core hole, corrected on a surface for the hole's periodic images. Each functional takes the same structure, which r²SCAN+rVV10 in our DFT code relaxed, mostly from a learned potential's proposal. Each element's binding energies are tied to one measured line, so the functionals' agreement on their size shows little, and it's their changes between members that test them. The runs have a frozen core, and on our test molecules r²SCAN's 2p shifts of Al, Si, P and S were on average 6 to 7% larger than all-electron PySCF's, by up to 0.6 eV, and some metals' were off by as large a share or more. A small shift whose initial- and final-state parts nearly cancel can be off by a larger one. A member with unlike atoms of an element gives the sort that its note names. Unless the quantity names an element, that atom can be of another element from one member to the next, as the one that binds comes first. Outside metals each face has its own zero, its vacuum level, so a change of binding energy between faces includes that of their potentials, and spectra wouldn't show it as it stands. Members can differ in their site and coverage, and their own records have the known errors."], "members": [{"member": "Hacac", "note": "1s of O in Hacac, bonded to C, and to Al of the surface; counted from free Hacac's O bonded to C; its sort is unchecked against measurements", "RPBE": -1.62, "PBEsol": -1.44}, {"member": "Hhfac", "note": "1s of O in Hhfac, bonded to C, and to Al and Ru of the surface; counted from free Hhfac's O bonded to C; its sort is unchecked against measurements", "RPBE": -2.61, "PBEsol": -2.46}]}, {"quantity": "C 1s binding energy from the Fermi level, in eV", "methods_and_checks": ["Plane-wave PAW DFT in VASP 6.6.1, as the difference of total energies with and without a core hole, corrected on a surface for the hole's periodic images. Each functional takes the same structure, which r²SCAN+rVV10 in our DFT code relaxed, mostly from a learned potential's proposal. Each element's binding energies are tied to one measured line, so the functionals' agreement on their size shows little, and it's their changes between members that test them. The runs have a frozen core, and on our test molecules r²SCAN's 2p shifts of Al, Si, P and S were on average 6 to 7% larger than all-electron PySCF's, by up to 0.6 eV, and some metals' were off by as large a share or more. A small shift whose initial- and final-state parts nearly cancel can be off by a larger one. A member with unlike atoms of an element gives the sort that its note names. Unless the quantity names an element, that atom can be of another element from one member to the next, as the one that binds comes first. Outside metals each face has its own zero, its vacuum level, so a change of binding energy between faces includes that of their potentials, and spectra wouldn't show it as it stands. Members can differ in their site and coverage, and their own records have the known errors."], "members": [{"member": "Hacac", "note": "1s of C in Hacac, bonded to 2 C and O, and to Ru of the surface; its sort is unchecked against measurements", "r²SCAN": 285.88, "RPBE": 285.86, "PBEsol": 286.0}, {"member": "Hhfac", "note": "1s of C in Hhfac, bonded to O and 2 C, and to Ru of the surface; its sort is unchecked against measurements", "r²SCAN": 285.76, "RPBE": 285.74, "PBEsol": 285.89}], "agreement": {"margin": 0.1, "all methods": {"on_each_member's_sign": {"agree": 2, "disagree": 0}, "on_each_pair's_order": {"agree": 1, "disagree": 0}}, "RPBE against r²SCAN": {"on_each_member's_sign": {"agree": 2, "disagree": 0}, "on_each_pair's_order": {"agree": 1, "disagree": 0}, "mean_difference": -0.02, "mean_absolute_difference_as_percent_of_the_mean_size": 0.0, "mean_absolute_difference_in_changes_between_members_as_percent_of_their_mean_size": 0.0}, "PBEsol against r²SCAN": {"on_each_member's_sign": {"agree": 2, "disagree": 0}, "on_each_pair's_order": {"agree": 1, "disagree": 0}, "mean_difference": 0.125, "mean_absolute_difference_as_percent_of_the_mean_size": 0.0, "mean_absolute_difference_in_changes_between_members_as_percent_of_their_mean_size": 8.3}}}, {"quantity": "shift from the substrate's own line, of a surface atom that the species has changed, in eV", "methods_and_checks": ["Plane-wave PAW DFT in VASP 6.6.1, as the difference of total energies with and without a core hole, corrected on a surface for the hole's periodic images. Each functional takes the same structure, which r²SCAN+rVV10 in our DFT code relaxed, mostly from a learned potential's proposal. Each element's binding energies are tied to one measured line, so the functionals' agreement on their size shows little, and it's their changes between members that test them. The runs have a frozen core, and on our test molecules r²SCAN's 2p shifts of Al, Si, P and S were on average 6 to 7% larger than all-electron PySCF's, by up to 0.6 eV, and some metals' were off by as large a share or more. A small shift whose initial- and final-state parts nearly cancel can be off by a larger one. A member with unlike atoms of an element gives the sort that its note names. Unless the quantity names an element, that atom can be of another element from one member to the next, as the one that binds comes first. Outside metals each face has its own zero, its vacuum level, so a change of binding energy between faces includes that of their potentials, and spectra wouldn't show it as it stands. Members can differ in their site and coverage, and their own records have the known errors."], "members": [{"member": "Hacac", "note": "3d5/2 of surface Ru bonded to 6 Al and 4 Ru, and to 2 C of the species; its sort is unchecked against measurements", "r²SCAN": 0.22, "RPBE": 0.21, "PBEsol": 0.2}, {"member": "Hhfac", "note": "3d5/2 of surface Ru bonded to 6 Al and 4 Ru, and to C and O of the species; its sort is unchecked against measurements", "r²SCAN": 0.39, "RPBE": 0.36, "PBEsol": 0.37}], "agreement": {"margin": 0.1, "all methods": {"on_each_member's_sign": {"agree": 2, "disagree": 0}, "on_each_pair's_order": {"agree": 1, "disagree": 0}}, "RPBE against r²SCAN": {"on_each_member's_sign": {"agree": 2, "disagree": 0}, "on_each_pair's_order": {"agree": 1, "disagree": 0}, "mean_difference": -0.02, "mean_absolute_difference_as_percent_of_the_mean_size": 6.6, "mean_absolute_difference_in_changes_between_members_as_percent_of_their_mean_size": 11.8}, "PBEsol against r²SCAN": {"on_each_member's_sign": {"agree": 2, "disagree": 0}, "on_each_pair's_order": {"agree": 1, "disagree": 0}, "mean_difference": -0.02, "mean_absolute_difference_as_percent_of_the_mean_size": 6.6, "mean_absolute_difference_in_changes_between_members_as_percent_of_their_mean_size": 0.0}}}]}